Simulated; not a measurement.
{"formula": "La2FeSi", "space_group": "R3m", "property": "magnetic ground state among collinear orders", "method": {"name": "r²SCAN+rVV10", "program": "dft", "known_error": "On metals of V to Ni other than oxides and halides in our tests, it told rightly whether a magnet has a net moment or is an antiferromagnet in 82 of 96, made strong magnets' net moments 14% too large on average, and gave moments to 13 of 22 that have no magnetic order. Its competing phases and elements may have used any of our builds. Put on one zero, their energies agreed within 0.13 meV per atom in nine of ten, but about one magnetic run in fifty ended in another state."}, "notes": ["The moments are spins alone, and a site's is that within a sphere whose radius is about 0.4 of its atom's shortest bond.", "A label such as La1 counts that element's sites, in the structure's order.", "r²SCAN puts the magnetic metals Cr, Fe and Co too low in energy beside many of their compounds, so one that has been made can seem unstable, most of all where that element is among its competing phases.", "Plain r²SCAN's moments in the antiferromagnetic metals that we tested were about right where the measured ones are large, but 1 to 2 μB too high where those are about 2 μB or less. Plain r²SCAN also gives moments, small or large, to many metals that have no magnetic order."], "caution": "Some of these results are doubtful; see the notes after them.", "values": {"magnetic_order": "antiferromagnetic", "kind_of_order_is_decided_in_this_method": true, "net_moment_μB_per_formula_unit": 0.0, "site_moments_μB": {"La1": [0.17, -0.17], "La2": [0.23, -0.23], "Fe": [2.4, -2.4]}, "list_of_orders": [{"order": "the ground state's order (spins opposed in none of the Fe–Fe pairs at 4.11 Å, none at 7.12 Å and all at 8.07 Å)", "energy_meV_per_magnetic_atom": -25}, {"order": "parallel spins", "energy_meV_per_magnetic_atom": 0}, {"order": "spins opposed in 2/3 of the Fe–Fe pairs at 4.11 Å, 2/3 at 7.12 Å and 1/3 at 8.07 Å", "energy_meV_per_magnetic_atom": 35}, {"order": "spins opposed in 2/3 of the Fe–Fe pairs at 4.11 Å, 2/3 at 7.12 Å and 2/3 at 8.07 Å", "energy_meV_per_magnetic_atom": 35}]}, "structure": {"cell": {"a": 4.127, "c": 22.972}, "sites": [["La", "3a", 0, 0, 0], ["La", "3a", 0, 0, 0.1748], ["Fe", "3a", 0, 0, 0.4195], ["Si", "3a", 0, 0, 0.7553]], "relaxed_in": "r²SCAN+rVV10", "starting_structure": "a calculated one from the Alexandria database"}, "ground_state": {"method": "r²SCAN+rVV10", "program": "dft", "energy_above_hull_meV_per_atom": 169}, "notes_on_the_results": {"notes": ["By their coarse meshes of k-points, the list's energies can be several meV off.", "Spins are parallel out to 7.15 Å, and opposed in all of the Fe–Fe pairs at 8.02 Å and in none at 8.25 Å. The spins form alternating (001) layers, 7.7 Å apart.", "This is the lowest state found from ten collinear starts. The list's distances and energies, per Fe, are from rougher runs with fewer k-points, on the structure relaxed from parallel spins. With the two compared states relaxed and with the full k-points, this state lies 27 meV per Fe below parallel spins. The list leaves out further states, from +38 up."]}}